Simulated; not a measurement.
{"formula": "CsBiHgTe3", "space_group": "Cmcm", "property": "spin–orbit splittings at the band edges", "method": {"name": "r²SCAN with spin–orbit coupling", "program": "dft", "known_error": "In our tests on 11 semiconductors with no atom heavier than tellurium, r²SCAN's split-off energies were typically 5% under the measured ones (in Carrier and Wei, arXiv:cond-mat/0403409), while its gaps are usually too narrow, and its spin splittings have had only one test against measurement (Sakano et al., arXiv:1205.3005)."}, "notes": ["The bands, and so the gap, were made self-consistent with spin–orbit coupling, with no atom moved.", "The crystal has an inversion, which with time reversal keeps every level twofold, so no band's spins are split.", "Coordinates of k are in the reciprocal axes of the conventional cell.", "The remaining notes are on the crystal's structure and ground state.", "The ground state's two gaps alone don't show whether spin–orbit coupling has inverted the bands.", "Without spin–orbit coupling, the gap in r²SCAN+rVV10 of a compound of Pb, Bi or Po can be far wider than the real one, as it is in PbTe and Bi₂Te₃.", "With spin–orbit coupling a gap in r²SCAN+rVV10 is usually too narrow, unless the bands are inverted, so it needn't be nearer the real one than the gap without."], "caution": "Some of these results are doubtful; see the notes after them.", "values": {"r²SCAN_gap_without_the_coupling_eV": 0.78, "r²SCAN_gap_with_the_coupling_eV": 0.25, "valence_top_at": "Γ", "conduction_bottom_at": "zone-boundary point k = (0, 1, 0)", "valence_spin_splitting_meV": 0, "valence_spin_splitting_coefficient_α_eV_Å": 0, "conduction_spin_splitting_meV": 0, "conduction_spin_splitting_coefficient_α_eV_Å": 0}, "structure": {"cell": {"a": 4.577, "b": 16.435, "c": 11.883}, "sites": [["Cs", "4c", 0, 0.2509, 0.25], ["Bi", "4a", 0, 0, 0], ["Hg", "4c", 0, 0.5495, 0.25], ["Te", "4c", 0, 0.9383, 0.25], ["Te", "8f", 0, 0.3705, 0.5408]], "relaxed_in": "r²SCAN+rVV10", "starting_structure": "a calculated one, made by putting other elements into a structure from the Materials Project or the Crystallography Open Database and relaxing it with the learned potential PET-OMat"}, "ground_state": {"method": "r²SCAN+rVV10", "program": "dft", "energy_above_hull_meV_per_atom": 0, "magnetic_order": "none"}, "notes_on_the_results": {"notes": ["In so narrow a gap the coupling may have inverted the bands, which this calculation doesn't check.", "Without the coupling, the conduction edge at the zone-boundary point k = (0, 1, 0) has three levels within 1.13 eV. With it, the second pair of levels there lies 1.04 eV higher than the first, and the third 1.53 eV higher. The closest fit to one threefold level has a split-off energy of 838 meV. That doesn't count as a value, since levels so far apart may be unrelated, and fit by chance.", "Without the coupling, the valence edge isn't a threefold level that lies clear of the other bands, so it gets no split-off energy."]}, "run_times": {"this_property": ["r²SCAN single point, 2 runs (12 atoms): 23 s (24 k-points) and 26 s (96 k-points) on 4 vCPUs (Intel Xeon).", "r²SCAN single point with band energies, 6 runs (12 atoms, 81 k-points): from 13 s (bands at 7 k-points) to 33 s (bands at 82 k-points) on 4 vCPUs, summing to 2.3 min.", "r²SCAN+SOC single point with band energies (12 atoms, 48 k-points, with a search for the band edges over many further k-points): 23 s on 16 vCPUs (Intel Xeon).", "Together these used 19 vCPU-minutes."]}}